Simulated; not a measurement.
{"formula": "MgCoAl5", "space_group": "P4/mmm", "property": "relaxed structure and formation energy", "method": {"name": "r²SCAN", "program": "dft", "known_error": "On alloys and other crystals with few anions or none in our tests, it missed measured formation enthalpies by 0.05 eV per atom and volumes by 1.5% on average. Its competing phases and elements may have used any of our builds. Put on one zero, their energies agreed within 0.13 meV per atom in nine of ten, but about one magnetic run in fifty ended in another state."}, "notes": ["A learned potential took the relaxation's first steps, and DFT finished it. No distortion of lower symmetry was looked for, except any that an order of spins or orbitals brings, so the crystal may be unstable against one.", "The hull is built from a list of measured and predicted phases of these elements, in the same method. Most of those were relaxed by a learned potential and then loosely by DFT, which in a few left the potential's cell as it was.", "In our tests the cohesive energies of 22 transition metals missed by 0.4 eV per atom on average, and a compound carries its elements' errors in proportion.", "The states at the Fermi level are averaged over about 0.1 eV.", "A label such as Al1 counts that element's sites, in the structure's order.", "The formation energy is relative to hcp Mg, ferromagnetic fcc Co (lower in r²SCAN than its usual form) and fcc Al.", "Our list of phases has no other structure of this formula, so none was compared.", "r²SCAN puts the magnetic metals Cr, Fe and Co too low in energy beside many of their compounds, so one that has been made can seem unstable, most of all where that element is among its competing phases. In our tests, the formation energies of CoSb, Co₂P, Zr₂Co, HfCo₂, FeGe, FeSi and Cr₃Si lay about 0.1 to 0.2 eV per atom above measured ones, but those of Pt's alloys with Cr or Fe (CrPt₃, FePt, FePt₃ and Fe₃Pt) lay about as far below."], "values": {"formation_energy_eV_per_atom": -0.17, "energy_above_hull_meV_per_atom": 56, "cohesive_energy_eV_per_atom": 3.66, "band_gap_eV": 0.0, "states_at_fermi_level_per_eV_per_atom": 0.35, "unenhanced_sommerfeld_coefficient_mJ_per_K2_per_mol_of_atoms": 0.83, "density_g_per_cm3": 3.25, "volume_Å3_per_atom": 15.91, "magnetic_order": "none", "dimensions_of_bonding": 3, "is_polar": false, "nearest_neighbours_Å": {"Co–Al": 2.43, "Al–Al": 2.58, "Mg–Al": 2.87}, "neighbours": {"Mg": "12 Al (8 at 2.87 and 4 at 2.91 Å)", "Co": "8 Al at 2.43 Å [cube]", "Al1": "8 Al at 2.87 Å and 4 Mg at 2.91 Å [cuboctahedron]", "Al2": "2 Co at 2.43 Å, 7 Al (1 at 2.58, 2 at 2.87 and 4 at 2.91 Å) and 2 Mg at 2.87 Å"}, "shortest_distances_of_other_pairs_Å": {"Mg–Co": 3.28}, "lowest_mixture_of_other_formulas": [{"formula": "Co2Al9", "space_group": "P2_1/c", "share_of_atoms": 0.786, "formation_energy_eV_per_atom": -0.283, "structure_is_from": "the Materials Project"}, {"formula": "Mg3Al2", "space_group": "P4_132", "share_of_atoms": 0.179, "formation_energy_eV_per_atom": -0.018, "structure_is_from": "OQMD"}, {"formula": "Mg", "share_of_atoms": 0.036}], "energy_above_that_mixture_meV_per_atom": 56}, "structure": {"cell": {"a": 4.118, "c": 6.568}, "sites": [["Mg", "1a", 0, 0, 0], ["Co", "1b", 0, 0, 0.5], ["Al", "1c", 0.5, 0.5, 0], ["Al", "4i", 0, 0.5, 0.3034]], "relaxed_in": "r²SCAN", "before_relaxation": {"source": "a guess, made by putting other elements into a known structure and scaling its cell", "space_group": "P4/mmm", "cell": {"a": 4.154, "c": 6.909}, "sites": [["Mg", "1a", 0, 0, 0], ["Co", "1b", 0, 0, 0.5], ["Al", "1c", 0.5, 0.5, 0], ["Al", "4i", 0, 0.5, 0.3086]]}}, "notes_on_the_results": {"notes": ["No lower state came from starting with parallel or opposed spins."]}, "run_times": {"relaxation_and_ground_state": ["The learned potential PET-OMat, first guess at the structure, which DFT may not use (7 atoms): 11 s on 4 vCPUs (AMD EPYC).", "r²SCAN single point, 10 runs: from 4 s (7 atoms, 288 k-points, light settings) to 13 s (14 atoms, 144 k-points, spin-polarised, light settings) on 4 vCPUs (AMD EPYC), summing to 79 s.", "r²SCAN relaxation (7 atoms, 384 k-points, 6 steps): 9 s on 4 vCPUs (AMD EPYC).", "r²SCAN relaxation (7 atoms, 720 k-points, 6 steps): 8 s on 16 vCPUs (AMD EPYC).", "r²SCAN single point with band energies (7 atoms, 384 k-points, bands at 186 k-points): 12 s on 4 vCPUs (AMD EPYC).", "Together these used 9.5 vCPU-minutes."]}}